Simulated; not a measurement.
{"material": "Pd on β-Ga₂O₃(100)", "family": "contacts to zinc oxide and gallium oxide", "design": {"semiconductor": "beta-Ga2O3", "face": "(100)", "contact": "Pd"}, "name": "Pd on β-Ga₂O₃(100)", "semiconductor": "beta-Ga2O3", "semiconductor_face": "(100)", "contact": "Pd", "contact_structure": "fcc", "contact_space_group": "Fm-3m", "spin": "none, so any magnetic order is left out", "terminating_element": null, "segregated_element": null, "method": "Periodic cells of alternating semiconductor and contact, each with two interfaces and its own orientation of the contact, which takes the strain. The learned potential PET-MAD chose each cell's endings and arrangement. The DFT code then relaxed all but the semiconductor's middle in r²SCAN (PAW, 480 eV). A barrier joins r²SCAN's Fermi level to the bulk's HSE06 band edges through the electrostatic potential in that middle. It and the interface energy are means of the cell's two interfaces. The interface energy is against the bulk semiconductor and the strained contact, whose strain energy is the learned potential's, at the chemical potentials given, which are in the middle of any range that is left free, and against the pure element for any added atoms. That with no reservoir has each cell at the potentials that favour it least, of those that the two crystals allow. A relaxation has settled once its forces are under 0.12 eV/Å and the next step promises under 0.03 eV, or once they are under 0.35 eV/Å and two steps have gained under 0.03 eV.", "check_against_measurements": {"summary": "This method failed its comparison with measurements on such contacts. Against published electron barriers of 28 contacts on ZnO and β-Ga₂O₃, it was 0.57 eV off (root mean square), and 0.28 eV too low on average. The difference between two contacts was 0.75 eV off, which is worse than the 0.25 eV of predicting none, as it makes barriers vary with the metal far more than measured ones do. Compounds and interface energies are unchecked. That comparison came before the search was made to favour stoichiometric faces, and a rerun of most of its cases was still worse than predicting none. The calculated gaps of ZnO and β-Ga₂O₃ are only 2.50 and 4.19 eV, against a measured 3.35 (as quoted in Allen's thesis, University of Canterbury, 2008) and 4.88 (as quoted by Mock et al., Physical Review B 96, 245205, 2017), so hole barriers are probably too low. So these values are this method's, and aren't known to be a real contact's.", "properties": {}}, "notes": ["every interface is clean and at 0 K; the search lets the outer 3 to 4 Å of each crystal mix, which for a reactive metal can take up most or all of the contact, as that may be only 11 Å thick", "the search is short and can miss the lowest arrangement, and the barriers have no image lowering or band bending", "the k-mesh is shifted to leave out the zone's centre, so states at a band's very edge aren't sampled; a negative barrier means that the Fermi level lies in the band, and its size is rough", "in choosing the cells, any more or less O than a stoichiometric face has was priced at whichever end of the semiconductor's range of chemical potentials favours it least"], "caution": "Some of these results are doubtful; see the notes after them.", "electron_barrier_eV": 0.76, "hole_barrier_eV": 3.43, "hse06_band_gap_eV": 4.19, "interface_energy_J_per_m2": 1.8, "interface_energy_with_no_reservoir_J_per_m2": 1.8, "values_are": "means over the cells", "cells_without_a_result": 0, "barrier_standard_error_eV": 0.14, "barrier_standard_error_is": "from the 0.27 eV by which such a contact's cells usually scatter", "chemical_potentials_against_the_elements_eV": {"Ga": -2.61, "O": -1.74, "Pd": 0.0}, "cells": [{"contact_face": "(111)", "contact_strains_percent": [5.1, -4.8], "area_angstrom2": 52.9, "formula": "Ga48O72Pd48", "electron_barrier_eV": 0.92, "hole_barrier_eV": 3.26, "interface_energy_J_per_m2": 1.64, "k_mesh": [6, 4, 1], "largest_force_eV_per_angstrom": 0.016, "relaxation_settled": true, "thickest_mixed_layer_angstrom": 0.0, "contact_atoms": 48, "contact_atoms_over_3.6_angstrom_from_the_semiconductors": 32, "structure_from_the_learned_potential": {"lattice_angstrom": [[0.0, 5.808, 0.0], [-9.115, 0.0, 0.0], [1.481, 1.071, 37.848]], "species": ["Pd", "Pd", "Pd", "Pd", "Pd", "Pd", "Pd", "Pd", "Pd", "Pd", "Pd", "Pd", "Pd", "Pd", "Pd", "Pd", "O", "O", "O", "O", "O", "O", "Ga", "Ga", "Ga", "Ga", "Ga", "Ga", "O", "O", "O", "O", "O", "O", "Ga", "Ga", "Ga", "Ga", "Ga", "Ga", "O", "O", "O", "O", "O", "O", "O", "O", "O", "O", "O", "O", "Ga", "Ga", "Ga", "Ga", "Ga", "Ga", "O", "O", "O", "O", "O", "O", "Ga", "Ga", "Ga", "Ga", "Ga", "Ga", "O", "O", "O", "O", "O", "O", "O", "O", "O", "O", "O", "O", "Ga", "Ga", "Ga", "Ga", "Ga", "Ga", "O", "O", "O", "O", "O", "O", "Ga", "Ga", "Ga", "Ga", "Ga", "Ga", "O", "O", "O", "O", "O", "O", "O", "O", "O", "O", "O", "O", "Ga", "Ga", "Ga", "Ga", "Ga", "Ga", "O", "O", "O", "O", "O", "O", "Ga", "Ga", "Ga", "Ga", "Ga", "Ga", "O", "O", "O", "O", "O", "O", "Pd", "Pd", "Pd", "Pd", "Pd", "Pd", "Pd", "Pd", "Pd", "Pd", "Pd", "Pd", "Pd", "Pd", "Pd", "Pd", "Pd", "Pd", "Pd", "Pd", "Pd", "Pd", "Pd", "Pd", "Pd", "Pd", "Pd", "Pd", "Pd", "Pd", "Pd", "Pd"], "cartesian_positions_angstrom": [[-6.642, 3.854, -15.635], [-6.643, 0.936, -15.628], [-4.359, 2.385, -15.619], [-4.362, 5.296, -15.608], [-8.907, 2.402, -15.493], [-8.912, 5.313, -15.475], [-2.086, 0.896, -15.493], [-2.083, 3.812, -15.5], [-6.037, 2.427, -13.416], [-6.035, 5.309, -13.399], [-1.484, 2.328, -13.269], [-8.269, 0.922, -13.24], [-8.289, 3.823, -13.261], [-3.776, 3.841, -13.315], [-3.797, 0.945, -13.303], [-1.482, 5.237, -13.216], [-4.503, 1.603, -11.012], [-7.651, 1.603, -11.005], [-1.518, 1.696, -10.954], [-1.517, 4.28, -10.96], [-4.552, 4.2, -10.967], [-7.603, 4.201, -10.956], [-6.076, 2.894, -10.861], [-0.012, 2.952, -10.774], [-3.031, 2.951, -10.784], [-4.552, 0.013, -10.04], [-7.598, 0.013, -10.03], [-1.518, 0.076, -10.01], [-6.073, 0.042, -9.019], [-3.042, 0.063, -8.998], [0.004, 0.063, -8.995], [-6.078, 2.878, -8.935], [-0.006, 2.916, -8.874], [-3.034, 2.917, -8.88], [-4.57, 2.926, -7.855], [-7.583, 2.926, -7.852], [-1.522, 2.938, -7.817], [-6.076, 5.751, -7.042], [-9.111, 5.748, -7.035], [-3.044, 5.748, -7.037], [-4.564, 4.539, -6.997], [-7.588, 4.54, -6.998], [-1.52, 4.552, -6.972], [-4.564, 1.342, -6.891], [-7.589, 1.341, -6.89], [-1.52, 1.341, -6.881], [-3.043, 0.154, -5.057], [0.005, 0.155, -5.057], [-6.076, 0.154, -5.058], [-3.038, 2.77, -4.931], [0.0, 2.77, -4.931], [-6.076, 2.77, -4.931], [-1.519, 1.561, -4.864], [-7.596, 1.561, -4.864], [-4.557, 1.561, -4.864], [-3.038, 4.38, -4.054], [0.0, 4.38, -4.054], [-6.076, 4.38, -4.054], [-1.519, 4.423, -3.02], [-7.596, 4.423, -3.02], [-4.557, 4.423, -3.02], [-1.519, 1.426, -2.931], [-7.596, 1.426, -2.931], [-4.557, 1.426, -2.931], [0.0, 1.469, -1.897], [-6.076, 1.469, -1.897], [-3.038, 1.469, -1.897], [-1.519, 4.288, -1.087], [-7.596, 4.288, -1.087], [-4.557, 4.288, -1.087], [0.0, 3.079, -1.02], [-6.076, 3.079, -1.02], [-3.038, 3.079, -1.02], [0.0, 5.69, -0.913], [-6.076, 5.69, -0.913], [-3.038, 5.69, -0.913], [-1.519, 4.504, 0.913], [-7.596, 4.504, 0.913], [-4.557, 4.504, 0.913], [-1.519, 1.308, 1.02], [-7.596, 1.308, 1.02], [-4.557, 1.308, 1.02], [0.0, 0.099, 1.087], [-6.076, 0.099, 1.087], [-3.038, 0.099, 1.087], [-1.519, 2.918, 1.897], [-7.596, 2.918, 1.897], [-4.557, 2.918, 1.897], [0.0, 2.961, 2.931], [-6.076, 2.961, 2.931], [-3.038, 2.961, 2.931], [0.0, 5.772, 3.02], [-6.076, 5.772, 3.02], [-3.038, 5.772, 3.02], [-7.596, 0.006, 4.054], [-4.557, 0.006, 4.054], [-1.519, 0.006, 4.054], [0.0, 2.826, 4.864], [-6.076, 2.826, 4.864], [-3.038, 2.826, 4.864], [-7.596, 1.616, 4.931], [-4.557, 1.616, 4.931], [-1.519, 1.616, 4.931], [-7.595, 4.233, 5.059], [-4.562, 4.232, 5.058], [-1.514, 4.232, 5.058], [-3.036, 3.045, 6.882], [-9.108, 3.045, 6.89], [-6.082, 3.046, 6.891], [-3.036, 5.642, 6.974], [-9.108, 5.655, 6.999], [-6.084, 5.654, 7.001], [-1.514, 4.446, 7.036], [-4.562, 4.447, 7.035], [-7.597, 4.444, 7.043], [-3.035, 1.45, 7.816], [-9.1, 1.461, 7.854], [-6.088, 1.461, 7.854], [-1.521, 1.468, 8.878], [-4.55, 1.467, 8.874], [-7.594, 1.508, 8.936], [-1.513, 4.322, 8.998], [-4.559, 4.322, 8.996], [-7.596, 4.343, 9.021], [-3.036, 4.309, 10.011], [-0.003, 4.376, 10.042], [-6.071, 4.373, 10.034], [-1.526, 1.434, 10.781], [-4.546, 1.434, 10.774], [-7.596, 1.495, 10.862], [-6.068, 0.184, 10.959], [-0.006, 0.188, 10.97], [-3.038, 2.686, 10.952], [-3.035, 0.103, 10.963], [-6.02, 2.78, 11.003], [-0.055, 2.784, 11.013], [-3.029, 4.967, 13.211], [-0.707, 3.446, 13.291], [-0.729, 0.549, 13.305], [-3.024, 2.066, 13.266], [-5.333, 0.574, 13.267], [-5.353, 3.476, 13.248], [-7.585, 4.895, 13.403], [-7.584, 1.966, 13.418], [-2.424, 3.497, 15.486], [-2.427, 0.581, 15.493], [-4.712, 4.89, 15.48], [-0.149, 4.903, 15.6], [-4.718, 1.993, 15.497], [-0.151, 2.006, 15.611], [-6.982, 3.458, 15.633], [-6.983, 0.538, 15.64], [-1.831, 2.013, 17.777], [-1.826, 4.915, 17.775], [-8.661, 0.553, 17.864], [-6.378, 2.005, 17.823], [-8.657, 3.457, 17.864], [-6.374, 4.908, 17.832], [-4.106, 0.546, 17.727], [-4.106, 3.453, 17.728], [-1.205, 0.549, 20.064], [-1.2, 3.451, 20.062], [-8.04, 4.918, 20.121], [-5.77, 0.555, 20.023], [-8.04, 2.011, 20.12], [-5.767, 3.458, 20.031], [-3.485, 4.91, 19.98], [-3.489, 2.006, 19.98]]}, "structure_relaxed_in_r2scan": {"lattice_angstrom": [[0.0, 5.808, 0.0], [-9.115, 0.0, 0.0], [1.435, 1.107, 37.878]], "species": ["Pd", "Pd", "Pd", "Pd", "Pd", "Pd", "Pd", "Pd", "Pd", "Pd", "Pd", "Pd", "Pd", "Pd", "Pd", "Pd", "O", "O", "O", "O", "O", "O", "Ga", "Ga", "Ga", "Ga", "Ga", "Ga", "O", "O", "O", "O", "O", "O", "Ga", "Ga", "Ga", "Ga", "Ga", "Ga", "O", "O", "O", "O", "O", "O", "O", "O", "O", "O", "O", "O", "Ga", "Ga", "Ga", "Ga", "Ga", "Ga", "O", "O", "O", "O", "O", "O", "Ga", "Ga", "Ga", "Ga", "Ga", "Ga", "O", "O", "O", "O", "O", "O", "O", "O", "O", "O", "O", "O", "Ga", "Ga", "Ga", "Ga", "Ga", "Ga", "O", "O", "O", "O", "O", "O", "Ga", "Ga", "Ga", "Ga", "Ga", "Ga", "O", "O", "O", "O", "O", "O", "O", "O", "O", "O", "O", "O", "Ga", "Ga", "Ga", "Ga", "Ga", "Ga", "O", "O", "O", "O", "O", "O", "Ga", "Ga", "Ga", "Ga", "Ga", "Ga", "O", "O", "O", "O", "O", "O", "Pd", "Pd", "Pd", "Pd", "Pd", "Pd", "Pd", "Pd", "Pd", "Pd", "Pd", "Pd", "Pd", "Pd", "Pd", "Pd", "Pd", "Pd", "Pd", "Pd", "Pd", "Pd", "Pd", "Pd", "Pd", "Pd", "Pd", "Pd", "Pd", "Pd", "Pd", "Pd"], "cartesian_positions_angstrom": [[-6.626, 3.819, -15.652], [-6.618, 0.906, -15.638], [-4.338, 2.357, -15.635], [-4.34, 5.263, -15.635], [-8.887, 2.37, -15.516], [-8.891, 5.288, -15.503], [-2.06, 0.861, -15.525], [-2.055, 3.778, -15.522], [-6.025, 2.401, -13.407], [-6.026, 5.252, -13.427], [-1.479, 2.288, -13.288], [-8.254, 0.885, -13.263], [-8.298, 3.783, -13.284], [-3.761, 3.793, -13.332], [-3.8, 0.9, -13.34], [-1.486, 5.223, -13.234], [-4.51, 1.624, -10.95], [-7.652, 1.612, -10.969], [-1.521, 1.702, -10.926], [-1.518, 4.279, -10.945], [-4.557, 4.212, -10.904], [-7.599, 4.203, -10.91], [-6.072, 2.905, -10.87], [-0.005, 2.956, -10.788], [-3.042, 2.959, -10.796], [-4.553, 0.028, -10.013], [-7.603, 0.022, -10.014], [-1.521, 0.075, -10.01], [-6.08, 0.047, -8.986], [-3.034, 0.064, -8.97], [-0.005, 0.061, -8.972], [-6.082, 2.885, -8.909], [-0.009, 2.922, -8.862], [-3.031, 2.926, -8.865], [-4.569, 2.932, -7.862], [-7.588, 2.932, -7.855], [-1.522, 2.94, -7.821], [-6.078, 5.751, -7.042], [-9.114, 5.748, -7.034], [-3.043, 5.747, -7.035], [-4.565, 4.539, -6.973], [-7.592, 4.54, -6.97], [-1.52, 4.547, -6.943], [-4.562, 1.345, -6.874], [-7.595, 1.344, -6.871], [-1.52, 1.343, -6.862], [-3.044, 0.162, -5.036], [0.004, 0.162, -5.035], [-6.077, 0.161, -5.037], [-3.038, 2.77, -4.931], [0.0, 2.77, -4.931], [-6.076, 2.77, -4.931], [-1.519, 1.561, -4.864], [-7.596, 1.561, -4.864], [-4.557, 1.561, -4.864], [-3.038, 4.38, -4.054], [0.0, 4.38, -4.054], [-6.076, 4.38, -4.054], [-1.519, 4.423, -3.02], [-7.596, 4.423, -3.02], [-4.557, 4.423, -3.02], [-1.519, 1.426, -2.931], [-7.596, 1.426, -2.931], [-4.557, 1.426, -2.931], [0.0, 1.469, -1.897], [-6.076, 1.469, -1.897], [-3.038, 1.469, -1.897], [-1.519, 4.288, -1.087], [-7.596, 4.288, -1.087], [-4.557, 4.288, -1.087], [0.0, 3.079, -1.02], [-6.076, 3.079, -1.02], [-3.038, 3.079, -1.02], [0.0, 5.69, -0.913], [-6.076, 5.69, -0.913], [-3.038, 5.69, -0.913], [-1.519, 4.504, 0.913], [-7.596, 4.504, 0.913], [-4.557, 4.504, 0.913], [-1.519, 1.308, 1.02], [-7.596, 1.308, 1.02], [-4.557, 1.308, 1.02], [0.0, 0.099, 1.087], [-6.076, 0.099, 1.087], [-3.038, 0.099, 1.087], [-1.519, 2.918, 1.897], [-7.596, 2.918, 1.897], [-4.557, 2.918, 1.897], [0.0, 2.961, 2.931], [-6.076, 2.961, 2.931], [-3.038, 2.961, 2.931], [0.0, 5.772, 3.02], [-6.076, 5.772, 3.02], [-3.038, 5.772, 3.02], [-7.596, 0.006, 4.054], [-4.557, 0.006, 4.054], [-1.519, 0.006, 4.054], [0.0, 2.826, 4.864], [-6.076, 2.826, 4.864], [-3.038, 2.826, 4.864], [-7.596, 1.616, 4.931], [-4.557, 1.616, 4.931], [-1.519, 1.616, 4.931], [-7.595, 4.226, 5.038], [-4.561, 4.225, 5.035], [-1.513, 4.225, 5.036], [-3.036, 3.044, 6.862], [-9.11, 3.042, 6.873], [-6.077, 3.042, 6.872], [-3.036, 5.647, 6.942], [-9.106, 5.655, 6.971], [-6.079, 5.655, 6.97], [-1.513, 4.447, 7.035], [-4.558, 4.447, 7.034], [-7.593, 4.444, 7.041], [-3.034, 1.446, 7.82], [-9.102, 1.454, 7.86], [-6.083, 1.454, 7.857], [-1.524, 1.462, 8.864], [-4.546, 1.463, 8.862], [-7.591, 1.502, 8.91], [-1.521, 4.322, 8.97], [-4.55, 4.323, 8.97], [-7.592, 4.337, 8.986], [-3.035, 4.309, 10.009], [-0.003, 4.359, 10.014], [-6.068, 4.362, 10.012], [-1.514, 1.427, 10.794], [-4.552, 1.427, 10.789], [-7.595, 1.48, 10.871], [-6.072, 0.179, 10.907], [0.0, 0.177, 10.905], [-3.035, 2.683, 10.925], [-3.034, 0.105, 10.945], [-6.019, 2.77, 10.962], [-0.046, 2.764, 10.954], [-3.023, 4.969, 13.228], [-0.701, 3.483, 13.325], [-0.743, 0.585, 13.323], [-3.024, 2.096, 13.283], [-5.321, 0.606, 13.286], [-5.365, 3.5, 13.27], [-7.588, 4.941, 13.427], [-7.595, 1.983, 13.408], [-2.44, 3.522, 15.515], [-2.445, 0.605, 15.513], [-4.723, 4.905, 15.506], [-0.16, 4.925, 15.626], [-4.727, 2.015, 15.52], [-0.163, 2.024, 15.626], [-6.996, 3.476, 15.639], [-6.989, 0.563, 15.654], [-1.843, 2.031, 17.792], [-1.838, 4.934, 17.789], [-8.669, 0.574, 17.876], [-6.381, 2.016, 17.84], [-8.662, 3.476, 17.874], [-6.38, 4.919, 17.845], [-4.116, 0.554, 17.746], [-4.115, 3.46, 17.748], [-1.223, 0.554, 20.08], [-1.217, 3.458, 20.077], [-8.057, 4.935, 20.131], [-5.794, 0.568, 20.035], [-8.059, 2.028, 20.129], [-5.793, 3.471, 20.04], [-3.507, 4.912, 19.997], [-3.513, 2.011, 19.999]]}}, {"contact_face": "(100)", "contact_strains_percent": [3.6, -0.9], "area_angstrom2": 70.6, "formula": "Ga64O96Pd63", "electron_barrier_eV": 0.74, "hole_barrier_eV": 3.45, "interface_energy_J_per_m2": 1.82, "k_mesh": [4, 4, 1], "largest_force_eV_per_angstrom": 0.078, "relaxation_settled": true, "thickest_mixed_layer_angstrom": 0.0, "contact_atoms": 63, "contact_atoms_over_3.6_angstrom_from_the_semiconductors": 45, "structure_from_the_learned_potential": {"lattice_angstrom": [[6.077, 5.808, 0.0], [-6.077, 5.808, 0.0], [-2.596, -1.377, 38.028]], "species": ["Pd", "Pd", "Pd", "Pd", "Pd", "Pd", "Pd", "Pd", "Pd", "Pd", "Pd", "Pd", "Pd", "Pd", "Pd", "Pd", "Pd", "Pd", "O", "O", "O", "O", "O", "O", "Ga", "O", "O", "Ga", "Ga", "Ga", "Ga", "Ga", "Ga", "Ga", "O", "O", "O", "O", "O", "O", "O", "O", "Ga", "Ga", "Ga", "Ga", "Ga", "Ga", "Ga", "Ga", "O", "O", "O", "O", "O", "O", "O", "O", "O", "O", "O", "O", "O", "O", "O", "O", "Ga", "Ga", "Ga", "Ga", "Ga", "Ga", "Ga", "Ga", "O", "O", "O", "O", "O", "O", "O", "O", "Ga", "Ga", "Ga", "Ga", "Ga", "Ga", "Ga", "Ga", "O", "O", "O", "O", "O", "O", "O", "O", "O", "O", "O", "O", "O", "O", "O", "O", "Ga", "Ga", "Ga", "Ga", "Ga", "Ga", "Ga", "Ga", "O", "O", "O", "O", "O", "O", "O", "O", "Ga", "Ga", "Ga", "Ga", "Ga", "Ga", "Ga", "Ga", "O", "O", "O", "O", "O", "O", "O", "O", "O", "O", "O", "O", "O", "O", "O", "O", "Ga", "Ga", "Ga", "Ga", "Ga", "Ga", "Ga", "Ga", "O", "O", "O", "O", "O", "O", "O", "O", "Ga", "Ga", "Ga", "Ga", "Ga", "Ga", "Ga", "O", "O", "Ga", "O", "O", "O", "O", "O", "O", "Pd", "Pd", "Pd", "Pd", "Pd", "Pd", "Pd", "Pd", "Pd", "Pd", "Pd", "Pd", "Pd", "Pd", "Pd", "Pd", "Pd", "Pd", "Pd", "Pd", "Pd", "Pd", "Pd", "Pd", "Pd", "Pd", "Pd", "Pd", "Pd", "Pd", "Pd", "Pd", "Pd", "Pd", "Pd", "Pd", "Pd", "Pd", "Pd", "Pd", "Pd", "Pd", "Pd", "Pd", "Pd"], "cartesian_positions_angstrom": [[0.001, 2.878, -15.211], [2.03, 8.692, -15.217], [-2.025, 8.692, -15.217], [0.002, 10.676, -15.219], [0.003, 6.708, -15.213], [-4.034, 6.727, -15.16], [4.04, 6.73, -15.159], [2.036, 4.839, -15.149], [-2.031, 4.837, -15.148], [0.004, 8.705, -13.42], [2.121, 2.876, -13.312], [-2.116, 2.876, -13.308], [0.003, 0.999, -13.269], [0.003, 4.739, -13.25], [1.962, 6.734, -13.208], [-1.955, 6.735, -13.209], [-4.094, 4.848, -13.202], [4.102, 4.845, -13.202], [1.564, 7.429, -11.029], [-1.563, 7.428, -11.027], [1.56, 10.046, -11.007], [-1.56, 10.047, -11.005], [-1.472, 1.652, -10.971], [1.475, 1.65, -10.972], [-0.002, 8.734, -10.892], [1.478, 4.216, -10.931], [-1.476, 4.214, -10.93], [3.005, 2.932, -10.803], [-3.007, 2.932, -10.804], [0.001, 2.933, -10.694], [-4.557, 5.848, -10.039], [4.561, 5.85, -10.038], [1.522, 5.838, -10.028], [-1.518, 5.836, -10.027], [0.002, 0.028, -9.012], [3.044, 5.866, -9.008], [-3.04, 5.865, -9.008], [0.002, 5.895, -9.004], [0.0, 8.717, -8.967], [3.038, 2.904, -8.894], [-3.038, 2.903, -8.894], [0.0, 2.897, -8.812], [-1.502, 8.738, -7.87], [1.502, 8.738, -7.87], [1.54, 2.934, -7.806], [-1.54, 2.934, -7.806], [0.0, 11.549, -7.041], [-3.043, 5.751, -7.04], [3.043, 5.751, -7.041], [0.0, 5.759, -7.039], [-4.561, 4.535, -6.998], [4.563, 4.535, -6.998], [1.525, 4.556, -6.979], [-1.524, 4.556, -6.979], [-1.512, 7.16, -6.895], [1.513, 7.159, -6.895], [-4.55, 7.14, -6.879], [4.551, 7.14, -6.88], [-3.036, 5.963, -5.059], [0.0, 0.153, -5.061], [0.001, 5.964, -5.058], [3.038, 5.963, -5.059], [-3.038, 8.578, -4.931], [0.0, 2.77, -4.931], [0.0, 8.578, -4.931], [3.038, 8.578, -4.931], [-1.519, 7.369, -4.864], [1.519, 1.561, -4.864], [1.519, 7.369, -4.864], [-1.519, 1.561, -4.864], [-3.038, 4.38, -4.054], [0.0, 10.188, -4.054], [0.0, 4.38, -4.054], [3.038, 4.38, -4.054], [-1.519, 4.423, -3.02], [-4.557, 4.423, -3.02], [1.519, 4.423, -3.02], [4.557, 4.423, -3.02], [-1.519, 7.234, -2.931], [-4.557, 7.234, -2.931], [1.519, 7.234, -2.931], [4.557, 7.234, -2.931], [0.0, 7.276, -1.897], [-3.038, 7.276, -1.897], [3.038, 7.276, -1.897], [0.0, 1.469, -1.897], [-1.519, 4.288, -1.087], [1.519, 10.096, -1.087], [1.519, 4.288, -1.087], [-1.519, 10.096, -1.087], [0.0, 3.079, -1.02], [-3.038, 3.079, -1.02], [3.038, 3.079, -1.02], [0.0, 8.886, -1.02], [0.0, 5.69, -0.913], [-3.038, 5.69, -0.913], [3.038, 5.69, -0.913], [0.0, 11.498, -0.913], [-1.519, 4.504, 0.913], [-4.557, 4.504, 0.913], [1.519, 4.504, 0.913], [4.557, 4.504, 0.913], [-1.519, 7.116, 1.02], [-4.557, 7.116, 1.02], [1.519, 7.116, 1.02], [4.557, 7.116, 1.02], [0.0, 5.907, 1.087], [-3.038, 5.907, 1.087], [3.038, 5.907, 1.087], [0.0, 0.099, 1.087], [-1.519, 2.918, 1.897], [1.519, 8.726, 1.897], [1.519, 2.918, 1.897], [-1.519, 8.726, 1.897], [0.0, 2.961, 2.931], [-3.038, 2.961, 2.931], [3.038, 2.961, 2.931], [0.0, 8.769, 2.931], [0.0, 5.772, 3.02], [-3.038, 5.772, 3.02], [3.038, 5.772, 3.02], [0.0, 11.58, 3.02], [1.519, 5.814, 4.054], [-1.519, 5.814, 4.054], [4.557, 5.814, 4.054], [-4.557, 5.814, 4.054], [0.0, 2.826, 4.864], [3.038, 8.634, 4.864], [-3.038, 8.634, 4.864], [0.0, 8.634, 4.864], [1.519, 1.616, 4.931], [-1.519, 1.616, 4.931], [-1.519, 7.424, 4.931], [1.519, 7.424, 4.931], [1.519, 4.234, 5.061], [-1.52, 4.232, 5.059], [-1.518, 10.04, 5.06], [1.52, 10.038, 5.058], [-0.007, 3.052, 6.88], [3.044, 3.054, 6.88], [0.008, 8.844, 6.894], [-3.044, 3.033, 6.897], [-3.034, 5.637, 6.982], [-0.006, 11.446, 6.982], [0.004, 5.658, 6.999], [3.033, 5.659, 7.002], [-4.559, 4.435, 7.039], [-1.516, 4.442, 7.04], [4.551, 4.444, 7.04], [1.518, 4.453, 7.041], [-3.018, 7.261, 7.805], [-0.021, 1.453, 7.81], [0.02, 7.265, 7.866], [3.024, 7.265, 7.874], [1.52, 1.486, 8.813], [-1.518, 7.289, 8.886], [4.559, 7.287, 8.9], [1.519, 7.283, 8.967], [1.518, 10.106, 9.005], [-1.516, 4.326, 9.008], [-1.522, 10.139, 9.009], [1.518, 4.358, 9.012], [-3.038, 4.359, 10.029], [-0.0, 10.167, 10.031], [3.037, 4.346, 10.038], [0.001, 4.345, 10.04], [-4.555, 7.262, 10.696], [-1.551, 7.263, 10.793], [4.589, 7.263, 10.811], [-3.075, 5.983, 10.926], [0.046, 0.171, 10.939], [1.514, 7.268, 10.89], [-3.08, 8.54, 10.964], [0.049, 2.735, 10.975], [-0.046, 5.954, 11.006], [3.076, 5.954, 11.009], [-0.049, 8.572, 11.027], [3.077, 8.574, 11.029], [-0.508, 5.363, 13.205], [3.439, 5.35, 13.205], [-2.652, 3.47, 13.205], [-0.495, 9.266, 13.208], [-4.623, 5.459, 13.247], [1.454, 3.388, 13.266], [-2.505, 7.318, 13.299], [-0.665, 1.51, 13.321], [1.472, 7.301, 13.418], [-2.584, 5.362, 15.143], [5.501, 5.351, 15.155], [3.498, 3.46, 15.155], [-0.58, 3.471, 15.163], [1.462, 9.296, 15.212], [1.462, 5.329, 15.221], [-0.567, 7.312, 15.214], [3.487, 7.313, 15.221], [1.458, 1.509, 15.211], [1.46, 3.424, 17.109], [-2.585, 7.313, 17.089], [-0.572, 5.373, 17.104], [-0.574, 1.506, 17.085], [-4.616, 5.396, 17.104], [-2.591, 3.457, 17.099], [3.49, 5.365, 17.103], [-0.568, 9.256, 17.101], [1.459, 7.313, 17.09], [1.459, 1.504, 19.021], [-2.593, 5.38, 19.024], [-0.569, 3.437, 19.013], [5.511, 5.382, 19.014], [1.459, 9.249, 19.006], [3.483, 7.315, 19.007], [3.485, 3.439, 19.022], [-0.567, 7.313, 19.015], [1.457, 5.379, 19.007], [-4.62, 5.366, 20.93], [-2.594, 3.423, 20.924], [-0.561, 1.506, 20.943], [-0.561, 9.258, 20.924], [1.451, 7.314, 20.938], [3.482, 5.395, 20.919], [-2.592, 7.314, 20.94], [-0.565, 5.367, 20.928], [1.452, 3.451, 20.926]]}, "structure_relaxed_in_r2scan": {"lattice_angstrom": [[6.077, 5.808, 0.0], [-6.077, 5.808, 0.0], [-2.593, -1.381, 38.049]], "species": ["Pd", "Pd", "Pd", "Pd", "Pd", "Pd", "Pd", "Pd", "Pd", "Pd", "Pd", "Pd", "Pd", "Pd", "Pd", "Pd", "Pd", "Pd", "O", "O", "O", "O", "O", "O", "Ga", "O", "O", "Ga", "Ga", "Ga", "Ga", "Ga", "Ga", "Ga", "O", "O", "O", "O", "O", "O", "O", "O", "Ga", "Ga", "Ga", "Ga", "Ga", "Ga", "Ga", "Ga", "O", "O", "O", "O", "O", "O", "O", "O", "O", "O", "O", "O", "O", "O", "O", "O", "Ga", "Ga", "Ga", "Ga", "Ga", "Ga", "Ga", "Ga", "O", "O", "O", "O", "O", "O", "O", "O", "Ga", "Ga", "Ga", "Ga", "Ga", "Ga", "Ga", "Ga", "O", "O", "O", "O", "O", "O", "O", "O", "O", "O", "O", "O", "O", "O", "O", "O", "Ga", "Ga", "Ga", "Ga", "Ga", "Ga", "Ga", "Ga", "O", "O", "O", "O", "O", "O", "O", "O", "Ga", "Ga", "Ga", "Ga", "Ga", "Ga", "Ga", "Ga", "O", "O", "O", "O", "O", "O", "O", "O", "O", "O", "O", "O", "O", "O", "O", "O", "Ga", "Ga", "Ga", "Ga", "Ga", "Ga", "Ga", "Ga", "O", "O", "O", "O", "O", "O", "O", "O", "Ga", "Ga", "Ga", "Ga", "Ga", "Ga", "Ga", "O", "O", "Ga", "O", "O", "O", "O", "O", "O", "Pd", "Pd", "Pd", "Pd", "Pd", "Pd", "Pd", "Pd", "Pd", "Pd", "Pd", "Pd", "Pd", "Pd", "Pd", "Pd", "Pd", "Pd", "Pd", "Pd", "Pd", "Pd", "Pd", "Pd", "Pd", "Pd", "Pd", "Pd", "Pd", "Pd", "Pd", "Pd", "Pd", "Pd", "Pd", "Pd", "Pd", "Pd", "Pd", "Pd", "Pd", "Pd", "Pd", "Pd", "Pd"], "cartesian_positions_angstrom": [[0.004, 2.886, -15.224], [2.035, 8.696, -15.233], [-2.022, 8.697, -15.229], [0.006, 10.676, -15.235], [0.005, 6.712, -15.23], [-4.023, 6.737, -15.181], [4.034, 6.737, -15.181], [2.05, 4.841, -15.176], [-2.04, 4.841, -15.175], [0.007, 8.701, -13.415], [2.111, 2.886, -13.304], [-2.103, 2.885, -13.302], [0.005, 0.985, -13.3], [0.005, 4.773, -13.288], [1.985, 6.745, -13.219], [-1.976, 6.744, -13.218], [-4.088, 4.835, -13.215], [4.097, 4.838, -13.215], [1.56, 7.434, -10.986], [-1.561, 7.434, -10.989], [1.558, 10.043, -10.966], [-1.559, 10.043, -10.968], [-1.472, 1.654, -10.916], [1.471, 1.654, -10.918], [0.0, 8.737, -10.893], [1.475, 4.211, -10.879], [-1.476, 4.211, -10.878], [3.002, 2.932, -10.815], [-3.002, 2.931, -10.815], [-0.001, 2.933, -10.685], [-4.558, 5.844, -10.019], [4.557, 5.844, -10.019], [1.519, 5.842, -10.011], [-1.52, 5.842, -10.011], [-0.0, 0.021, -8.982], [3.041, 5.86, -8.979], [-3.041, 5.862, -8.979], [-0.0, 5.893, -8.975], [-0.001, 8.72, -8.943], [3.041, 2.908, -8.879], [-3.041, 2.907, -8.878], [0.0, 2.902, -8.788], [-1.503, 8.74, -7.869], [1.502, 8.74, -7.87], [1.544, 2.937, -7.808], [-1.544, 2.937, -7.808], [-0.0, 11.547, -7.038], [-3.043, 5.749, -7.036], [3.043, 5.749, -7.036], [-0.0, 5.755, -7.035], [-4.562, 4.532, -6.971], [4.562, 4.532, -6.97], [1.526, 4.552, -6.95], [-1.526, 4.552, -6.95], [-1.513, 7.159, -6.875], [1.513, 7.159, -6.875], [-4.549, 7.142, -6.861], [4.549, 7.142, -6.861], [-3.037, 5.968, -5.038], [-0.0, 0.158, -5.041], [-0.0, 5.97, -5.038], [3.037, 5.968, -5.038], [-3.038, 8.578, -4.931], [0.0, 2.77, -4.931], [0.0, 8.578, -4.931], [3.038, 8.578, -4.931], [-1.519, 7.369, -4.864], [1.519, 1.561, -4.864], [1.519, 7.369, -4.864], [-1.519, 1.561, -4.864], [-3.038, 4.38, -4.054], [0.0, 10.188, -4.054], [0.0, 4.38, -4.054], [3.038, 4.38, -4.054], [-1.519, 4.423, -3.02], [-4.557, 4.423, -3.02], [1.519, 4.423, -3.02], [4.557, 4.423, -3.02], [-1.519, 7.234, -2.931], [-4.557, 7.234, -2.931], [1.519, 7.234, -2.931], [4.557, 7.234, -2.931], [0.0, 7.276, -1.897], [-3.038, 7.276, -1.897], [3.038, 7.276, -1.897], [0.0, 1.469, -1.897], [-1.519, 4.288, -1.087], [1.519, 10.096, -1.087], [1.519, 4.288, -1.087], [-1.519, 10.096, -1.087], [0.0, 3.079, -1.02], [-3.038, 3.079, -1.02], [3.038, 3.079, -1.02], [0.0, 8.886, -1.02], [0.0, 5.69, -0.913], [-3.038, 5.69, -0.913], [3.038, 5.69, -0.913], [0.0, 11.498, -0.913], [-1.519, 4.504, 0.913], [-4.557, 4.504, 0.913], [1.519, 4.504, 0.913], [4.557, 4.504, 0.913], [-1.519, 7.116, 1.02], [-4.557, 7.116, 1.02], [1.519, 7.116, 1.02], [4.557, 7.116, 1.02], [0.0, 5.907, 1.087], [-3.038, 5.907, 1.087], [3.038, 5.907, 1.087], [0.0, 0.099, 1.087], [-1.519, 2.918, 1.897], [1.519, 8.726, 1.897], [1.519, 2.918, 1.897], [-1.519, 8.726, 1.897], [0.0, 2.961, 2.931], [-3.038, 2.961, 2.931], [3.038, 2.961, 2.931], [0.0, 8.769, 2.931], [0.0, 5.772, 3.02], [-3.038, 5.772, 3.02], [3.038, 5.772, 3.02], [0.0, 11.58, 3.02], [1.519, 5.814, 4.054], [-1.519, 5.814, 4.054], [4.557, 5.814, 4.054], [-4.557, 5.814, 4.054], [0.0, 2.826, 4.864], [3.038, 8.634, 4.864], [-3.038, 8.634, 4.864], [0.0, 8.634, 4.864], [1.519, 1.616, 4.931], [-1.519, 1.616, 4.931], [-1.519, 7.424, 4.931], [1.519, 7.424, 4.931], [1.518, 4.228, 5.041], [-1.521, 4.226, 5.038], [-1.519, 10.034, 5.038], [1.518, 10.033, 5.038], [-0.009, 3.053, 6.861], [3.045, 3.054, 6.861], [0.006, 8.844, 6.874], [-3.044, 3.035, 6.875], [-3.033, 5.642, 6.95], [-0.008, 11.451, 6.951], [0.004, 5.662, 6.97], [3.033, 5.664, 6.971], [-4.559, 4.44, 7.034], [-1.515, 4.446, 7.036], [4.552, 4.446, 7.036], [1.519, 4.456, 7.037], [-3.017, 7.258, 7.807], [-0.027, 1.45, 7.809], [0.016, 7.263, 7.868], [3.022, 7.263, 7.87], [1.517, 1.485, 8.788], [-1.518, 7.288, 8.874], [4.553, 7.287, 8.882], [1.518, 7.282, 8.942], [1.517, 10.109, 8.974], [-1.518, 4.331, 8.978], [-1.524, 10.144, 8.979], [1.517, 4.366, 8.981], [-3.039, 4.352, 10.01], [-0.002, 10.16, 10.011], [3.036, 4.351, 10.018], [-0.001, 4.351, 10.019], [-4.558, 7.261, 10.685], [-1.557, 7.263, 10.809], [4.592, 7.263, 10.82], [-3.082, 5.984, 10.873], [0.043, 0.174, 10.881], [1.514, 7.266, 10.892], [-3.086, 8.539, 10.913], [0.048, 2.733, 10.92], [-0.044, 5.96, 10.964], [3.072, 5.959, 10.968], [-0.047, 8.567, 10.984], [3.075, 8.569, 10.988], [-0.514, 5.366, 13.216], [3.455, 5.362, 13.211], [-2.626, 3.456, 13.214], [-0.51, 9.263, 13.221], [-4.61, 5.428, 13.285], [1.466, 3.408, 13.299], [-2.5, 7.315, 13.295], [-0.638, 1.506, 13.308], [1.472, 7.307, 13.412], [-2.565, 5.361, 15.17], [5.499, 5.358, 15.178], [3.515, 3.462, 15.177], [-0.582, 3.465, 15.182], [1.47, 9.297, 15.228], [1.468, 5.332, 15.233], [-0.561, 7.312, 15.231], [3.494, 7.311, 15.228], [1.47, 1.506, 15.221], [1.471, 3.425, 17.114], [-2.576, 7.314, 17.112], [-0.568, 5.368, 17.118], [-0.567, 1.505, 17.106], [-4.605, 5.396, 17.114], [-2.584, 3.453, 17.118], [3.495, 5.367, 17.122], [-0.564, 9.261, 17.116], [1.465, 7.313, 17.11], [1.468, 1.507, 19.024], [-2.583, 5.374, 19.038], [-0.562, 3.436, 19.021], [5.518, 5.384, 19.024], [1.463, 9.255, 19.009], [3.488, 7.313, 19.022], [3.495, 3.447, 19.036], [-0.56, 7.314, 19.023], [1.461, 5.373, 19.012], [-4.614, 5.369, 20.929], [-2.591, 3.424, 20.933], [-0.554, 1.507, 20.94], [-0.553, 9.261, 20.928], [1.456, 7.314, 20.935], [3.486, 5.395, 20.932], [-2.585, 7.315, 20.937], [-0.556, 5.366, 20.931], [1.46, 3.451, 20.926]]}}, {"contact_face": "(110)", "contact_strains_percent": [1.4, -3.4], "area_angstrom2": 52.9, "formula": "Ga48O72Pd45", "electron_barrier_eV": 0.68, "hole_barrier_eV": 3.51, "interface_energy_J_per_m2": 1.85, "k_mesh": [4, 4, 1], "largest_force_eV_per_angstrom": 0.082, "relaxation_settled": true, "thickest_mixed_layer_angstrom": 0.0, "contact_atoms": 45, "contact_atoms_over_3.6_angstrom_from_the_semiconductors": 35, "structure_from_the_learned_potential": {"lattice_angstrom": [[3.038, 5.808, 0.0], [-6.077, 5.808, 0.0], [-1.578, 4.247, 37.407]], "species": ["Pd", "Pd", "Pd", "Pd", "Pd", "Pd", "Pd", "Pd", "Pd", "Pd", "Pd", "Pd", "Pd", "Pd", "Pd", "O", "O", "O", "O", "O", "O", "Ga", "Ga", "Ga", "Ga", "Ga", "Ga", "O", "O", "O", "O", "O", "O", "Ga", "Ga", "Ga", "Ga", "Ga", "Ga", "O", "O", "O", "O", "O", "O", "O", "O", "O", "O", "O", "O", "Ga", "Ga", "Ga", "Ga", "Ga", "Ga", "O", "O", "O", "O", "O", "O", "Ga", "Ga", "Ga", "Ga", "Ga", "Ga", "O", "O", "O", "O", "O", "O", "O", "O", "O", "O", "O", "O", "Ga", "Ga", "Ga", "Ga", "Ga", "Ga", "O", "O", "O", "O", "O", "O", "Ga", "Ga", "Ga", "Ga", "Ga", "Ga", "O", "O", "O", "O", "O", "O", "O", "O", "O", "O", "O", "O", "Ga", "Ga", "Ga", "Ga", "Ga", "Ga", "O", "O", "O", "O", "O", "O", "Ga", "Ga", "Ga", "Ga", "Ga", "Ga", "O", "O", "O", "O", "O", "O", "Pd", "Pd", "Pd", "Pd", "Pd", "Pd", "Pd", "Pd", "Pd", "Pd", "Pd", "Pd", "Pd", "Pd", "Pd", "Pd", "Pd", "Pd", "Pd", "Pd", "Pd", "Pd", "Pd", "Pd", "Pd", "Pd", "Pd", "Pd", "Pd", "Pd"], "cartesian_positions_angstrom": [[-3.004, 2.989, -16.006], [1.863, 5.291, -15.891], [-4.828, 6.502, -15.883], [-0.569, 4.122, -15.887], [-2.398, 7.666, -15.884], [-0.258, 6.452, -14.561], [-2.706, 5.323, -14.561], [-0.865, 1.784, -14.501], [-2.104, 10.001, -14.494], [1.553, 3.0, -14.451], [-3.004, 2.983, -13.317], [-2.322, 7.635, -13.163], [-4.784, 6.492, -13.124], [-0.645, 4.137, -13.153], [1.821, 5.313, -13.103], [-4.587, 7.437, -11.015], [-1.553, 7.43, -11.002], [1.548, 4.232, -10.991], [-1.511, 1.654, -10.975], [-1.483, 4.243, -10.98], [-1.526, 10.017, -10.935], [-0.005, 2.902, -10.796], [-3.041, 2.929, -10.802], [-3.038, 8.769, -10.792], [1.525, 5.859, -10.032], [-4.561, 5.824, -10.026], [-1.517, 5.842, -10.032], [0.003, 5.866, -9.012], [-3.036, 5.865, -9.011], [-0.0, 0.06, -8.998], [0.01, 2.917, -8.89], [-3.037, 2.904, -8.897], [-3.048, 8.701, -8.888], [-1.517, 2.93, -7.844], [-1.52, 8.741, -7.844], [1.519, 2.934, -7.825], [-0.001, 5.752, -7.041], [-3.037, 5.75, -7.041], [-3.038, 11.559, -7.036], [-1.518, 4.546, -6.994], [-4.556, 4.545, -6.993], [1.52, 4.549, -6.98], [-1.518, 7.152, -6.891], [1.52, 7.151, -6.889], [-4.556, 7.149, -6.884], [-3.037, 5.961, -5.06], [0.0, 0.155, -5.057], [-0.0, 5.963, -5.06], [-3.038, 8.578, -4.931], [0.0, 2.77, -4.931], [0.0, 8.578, -4.931], [-1.519, 7.369, -4.864], [-4.557, 7.369, -4.864], [-1.519, 1.561, -4.864], [-3.038, 4.38, -4.054], [-3.038, 10.188, -4.054], [0.0, 4.38, -4.054], [-1.519, 4.423, -3.02], [-4.557, 4.423, -3.02], [1.519, 4.423, -3.02], [-1.519, 7.234, -2.931], [-4.557, 7.234, -2.931], [1.519, 7.234, -2.931], [0.0, 7.276, -1.897], [-3.038, 7.276, -1.897], [0.0, 1.469, -1.897], [-1.519, 4.288, -1.087], [-1.519, 10.096, -1.087], [1.519, 4.288, -1.087], [0.0, 3.079, -1.02], [-3.038, 3.079, -1.02], [-3.038, 8.886, -1.02], [0.0, 5.69, -0.913], [-3.038, 5.69, -0.913], [-3.038, 11.498, -0.913], [-1.519, 4.504, 0.913], [-4.557, 4.504, 0.913], [1.519, 4.504, 0.913], [-1.519, 7.116, 1.02], [-4.557, 7.116, 1.02], [1.519, 7.116, 1.02], [0.0, 5.907, 1.087], [-3.038, 5.907, 1.087], [0.0, 0.099, 1.087], [-1.519, 2.918, 1.897], [-1.519, 8.726, 1.897], [1.519, 2.918, 1.897], [0.0, 2.961, 2.931], [-3.038, 2.961, 2.931], [-3.038, 8.769, 2.931], [0.0, 5.772, 3.02], [-3.038, 5.772, 3.02], [-3.038, 11.58, 3.02], [1.519, 5.814, 4.054], [-1.519, 5.814, 4.054], [-4.557, 5.814, 4.054], [0.0, 2.826, 4.864], [0.0, 8.634, 4.864], [-3.038, 8.634, 4.864], [-4.557, 7.424, 4.931], [-1.519, 1.616, 4.931], [-1.519, 7.424, 4.931], [1.52, 4.232, 5.061], [-1.519, 4.232, 5.058], [-1.52, 10.041, 5.061], [-3.039, 3.047, 6.884], [0.0, 3.044, 6.889], [-3.039, 8.852, 6.891], [-0.0, 5.646, 6.983], [-3.04, 5.65, 6.994], [-3.039, 11.457, 6.997], [-1.521, 4.445, 7.036], [1.518, 4.444, 7.042], [-4.56, 4.445, 7.042], [0.001, 7.262, 7.825], [-3.036, 7.263, 7.844], [-0.001, 1.458, 7.844], [-1.508, 7.299, 8.887], [-4.557, 7.289, 8.896], [1.51, 7.276, 8.889], [-1.519, 4.326, 8.999], [1.517, 4.327, 9.012], [-1.52, 10.136, 9.012], [-3.039, 10.161, 10.034], [-3.034, 4.371, 10.029], [-0.005, 4.335, 10.034], [-4.557, 7.264, 10.801], [-1.522, 7.234, 10.791], [1.522, 7.293, 10.795], [-3.032, 5.986, 10.94], [-0.036, 0.143, 10.981], [-0.008, 2.73, 10.97], [-0.03, 5.961, 10.994], [-3.002, 8.571, 11.003], [0.028, 8.563, 11.014], [-0.278, 4.922, 13.11], [-2.793, 3.746, 13.117], [2.185, 6.089, 13.154], [-2.218, 8.401, 13.162], [-4.572, 7.244, 13.318], [-0.018, 7.237, 14.451], [-2.436, 6.038, 14.497], [-0.636, 2.638, 14.5], [-4.871, 4.906, 14.563], [1.795, 3.776, 14.563], [-2.143, 8.374, 15.883], [2.104, 6.112, 15.886], [-2.751, 3.732, 15.884], [-0.327, 4.943, 15.888], [-4.577, 7.243, 16.006], [-0.022, 7.241, 17.302], [-4.882, 4.892, 17.329], [-0.633, 2.618, 17.316], [-2.448, 6.056, 17.312], [1.801, 3.782, 17.331], [-2.754, 3.737, 18.701], [-4.58, 7.24, 18.704], [-0.329, 4.935, 18.705], [-2.15, 8.378, 18.702], [2.105, 6.102, 18.705], [-2.45, 6.054, 20.092], [1.799, 3.78, 20.079], [-0.023, 7.239, 20.106], [-4.884, 4.89, 20.078], [-0.635, 2.616, 20.096]]}, "structure_relaxed_in_r2scan": {"lattice_angstrom": [[3.038, 5.808, 0.0], [-6.077, 5.808, 0.0], [-1.562, 4.264, 37.383]], "species": ["Pd", "Pd", "Pd", "Pd", "Pd", "Pd", "Pd", "Pd", "Pd", "Pd", "Pd", "Pd", "Pd", "Pd", "Pd", "O", "O", "O", "O", "O", "O", "Ga", "Ga", "Ga", "Ga", "Ga", "Ga", "O", "O", "O", "O", "O", "O", "Ga", "Ga", "Ga", "Ga", "Ga", "Ga", "O", "O", "O", "O", "O", "O", "O", "O", "O", "O", "O", "O", "Ga", "Ga", "Ga", "Ga", "Ga", "Ga", "O", "O", "O", "O", "O", "O", "Ga", "Ga", "Ga", "Ga", "Ga", "Ga", "O", "O", "O", "O", "O", "O", "O", "O", "O", "O", "O", "O", "Ga", "Ga", "Ga", "Ga", "Ga", "Ga", "O", "O", "O", "O", "O", "O", "Ga", "Ga", "Ga", "Ga", "Ga", "Ga", "O", "O", "O", "O", "O", "O", "O", "O", "O", "O", "O", "O", "Ga", "Ga", "Ga", "Ga", "Ga", "Ga", "O", "O", "O", "O", "O", "O", "Ga", "Ga", "Ga", "Ga", "Ga", "Ga", "O", "O", "O", "O", "O", "O", "Pd", "Pd", "Pd", "Pd", "Pd", "Pd", "Pd", "Pd", "Pd", "Pd", "Pd", "Pd", "Pd", "Pd", "Pd", "Pd", "Pd", "Pd", "Pd", "Pd", "Pd", "Pd", "Pd", "Pd", "Pd", "Pd", "Pd", "Pd", "Pd", "Pd"], "cartesian_positions_angstrom": [[-3.015, 2.974, -15.984], [1.852, 5.281, -15.876], [-4.842, 6.482, -15.869], [-0.584, 4.114, -15.87], [-2.408, 7.646, -15.87], [-0.275, 6.434, -14.51], [-2.717, 5.319, -14.511], [-0.88, 1.776, -14.472], [-2.116, 9.984, -14.468], [1.541, 2.981, -14.452], [-3.019, 2.973, -13.309], [-2.361, 7.662, -13.12], [-4.809, 6.485, -13.119], [-0.636, 4.09, -13.113], [1.814, 5.281, -13.113], [-4.589, 7.44, -10.985], [-1.553, 7.434, -10.96], [1.554, 4.239, -10.962], [-1.511, 1.664, -10.918], [-1.48, 4.248, -10.94], [-1.521, 10.017, -10.888], [-0.003, 2.907, -10.8], [-3.037, 2.934, -10.813], [-3.032, 8.776, -10.799], [1.526, 5.862, -10.014], [-4.561, 5.831, -10.011], [-1.518, 5.846, -10.014], [0.003, 5.863, -8.982], [-3.038, 5.866, -8.981], [0.0, 0.058, -8.969], [0.014, 2.922, -8.872], [-3.036, 2.908, -8.881], [-3.05, 8.706, -8.872], [-1.516, 2.932, -7.85], [-1.52, 8.743, -7.85], [1.52, 2.936, -7.823], [0.0, 5.751, -7.038], [-3.037, 5.747, -7.038], [-3.037, 11.557, -7.033], [-1.518, 4.542, -6.971], [-4.557, 4.54, -6.966], [1.52, 4.545, -6.952], [-1.518, 7.153, -6.873], [1.521, 7.154, -6.87], [-4.557, 7.149, -6.863], [-3.036, 5.967, -5.04], [0.0, 0.16, -5.037], [-0.001, 5.968, -5.039], [-3.038, 8.578, -4.931], [0.0, 2.77, -4.931], [0.0, 8.578, -4.931], [-1.519, 7.369, -4.864], [-4.557, 7.369, -4.864], [-1.519, 1.561, -4.864], [-3.038, 4.38, -4.054], [-3.038, 10.188, -4.054], [0.0, 4.38, -4.054], [-1.519, 4.423, -3.02], [-4.557, 4.423, -3.02], [1.519, 4.423, -3.02], [-1.519, 7.234, -2.931], [-4.557, 7.234, -2.931], [1.519, 7.234, -2.931], [0.0, 7.276, -1.897], [-3.038, 7.276, -1.897], [0.0, 1.469, -1.897], [-1.519, 4.288, -1.087], [-1.519, 10.096, -1.087], [1.519, 4.288, -1.087], [0.0, 3.079, -1.02], [-3.038, 3.079, -1.02], [-3.038, 8.886, -1.02], [0.0, 5.69, -0.913], [-3.038, 5.69, -0.913], [-3.038, 11.498, -0.913], [-1.519, 4.504, 0.913], [-4.557, 4.504, 0.913], [1.519, 4.504, 0.913], [-1.519, 7.116, 1.02], [-4.557, 7.116, 1.02], [1.519, 7.116, 1.02], [0.0, 5.907, 1.087], [-3.038, 5.907, 1.087], [0.0, 0.099, 1.087], [-1.519, 2.918, 1.897], [-1.519, 8.726, 1.897], [1.519, 2.918, 1.897], [0.0, 2.961, 2.931], [-3.038, 2.961, 2.931], [-3.038, 8.769, 2.931], [0.0, 5.772, 3.02], [-3.038, 5.772, 3.02], [-3.038, 11.58, 3.02], [1.519, 5.814, 4.054], [-1.519, 5.814, 4.054], [-4.557, 5.814, 4.054], [0.0, 2.826, 4.864], [0.0, 8.634, 4.864], [-3.038, 8.634, 4.864], [-4.557, 7.424, 4.931], [-1.519, 1.616, 4.931], [-1.519, 7.424, 4.931], [1.52, 4.226, 5.04], [-1.519, 4.227, 5.037], [-1.521, 10.036, 5.04], [-3.038, 3.046, 6.864], [-0.001, 3.041, 6.871], [-3.038, 8.851, 6.873], [0.0, 5.651, 6.953], [-3.038, 5.656, 6.967], [-3.039, 11.462, 6.972], [-1.519, 4.447, 7.033], [1.52, 4.445, 7.039], [-4.558, 4.449, 7.039], [0.0, 7.26, 7.824], [-3.037, 7.261, 7.851], [-0.003, 1.456, 7.851], [-1.506, 7.298, 8.872], [-4.558, 7.288, 8.882], [1.505, 7.274, 8.874], [-1.519, 4.331, 8.97], [1.517, 4.334, 8.982], [-1.518, 10.14, 8.982], [-3.039, 10.16, 10.015], [-3.033, 4.367, 10.012], [-0.005, 4.337, 10.015], [-4.558, 7.262, 10.815], [-1.525, 7.231, 10.798], [1.523, 7.292, 10.803], [-3.034, 5.99, 10.89], [-0.037, 0.142, 10.941], [-0.006, 2.726, 10.919], [-0.035, 5.958, 10.964], [-3.002, 8.573, 10.962], [0.032, 8.567, 10.986], [-0.29, 4.937, 13.116], [-2.783, 3.732, 13.12], [2.158, 6.127, 13.115], [-2.193, 8.363, 13.122], [-4.573, 7.244, 13.311], [-0.017, 7.238, 14.454], [-2.438, 6.041, 14.47], [-0.635, 2.633, 14.474], [-4.874, 4.898, 14.512], [1.799, 3.783, 14.513], [-2.144, 8.38, 15.871], [2.109, 6.104, 15.873], [-2.748, 3.736, 15.873], [-0.327, 4.937, 15.878], [-4.575, 7.243, 15.986], [-0.018, 7.241, 17.289], [-4.879, 4.896, 17.3], [-0.631, 2.614, 17.292], [-2.444, 6.06, 17.289], [1.804, 3.78, 17.301], [-2.756, 3.749, 18.691], [-4.576, 7.241, 18.693], [-0.319, 4.925, 18.695], [-2.153, 8.386, 18.691], [2.116, 6.097, 18.694], [-2.444, 6.06, 20.093], [1.803, 3.778, 20.086], [-0.019, 7.242, 20.097], [-4.879, 4.894, 20.085], [-0.632, 2.615, 20.096]]}}, {"contact_face": "(311)", "contact_strains_percent": [5.1, -0.5], "area_angstrom2": 52.9, "formula": "Ga48O72Pd44", "electron_barrier_eV": 0.69, "hole_barrier_eV": 3.49, "interface_energy_J_per_m2": 1.89, "k_mesh": [6, 4, 1], "largest_force_eV_per_angstrom": 0.102, "relaxation_settled": true, "thickest_mixed_layer_angstrom": 0.0, "contact_atoms": 44, "contact_atoms_over_3.6_angstrom_from_the_semiconductors": 30, "structure_from_the_learned_potential": {"lattice_angstrom": [[0.0, 5.808, 0.0], [-9.115, 0.0, 0.0], [-0.977, 2.596, 37.471]], "species": ["Pd", "Pd", "Pd", "Pd", "Pd", "Pd", "Pd", "Pd", "Pd", "Pd", "Pd", "Pd", "O", "O", "O", "O", "O", "O", "Ga", "Ga", "Ga", "Ga", "Ga", "Ga", "O", "O", "O", "O", "O", "O", "Ga", "Ga", "Ga", "Ga", "Ga", "Ga", "O", "O", "O", "O", "O", "O", "O", "O", "O", "O", "O", "O", "Ga", "Ga", "Ga", "Ga", "Ga", "Ga", "O", "O", "O", "O", "O", "O", "Ga", "Ga", "Ga", "Ga", "Ga", "Ga", "O", "O", "O", "O", "O", "O", "O", "O", "O", "O", "O", "O", "Ga", "Ga", "Ga", "Ga", "Ga", "Ga", "O", "O", "O", "O", "O", "O", "Ga", "Ga", "Ga", "Ga", "Ga", "Ga", "O", "O", "O", "O", "O", "O", "O", "O", "O", "O", "O", "O", "Ga", "Ga", "Ga", "Ga", "Ga", "Ga", "O", "O", "O", "O", "O", "O", "Ga", "Ga", "Ga", "Ga", "Ga", "Ga", "O", "O", "O", "O", "O", "O", "Pd", "Pd", "Pd", "Pd", "Pd", "Pd", "Pd", "Pd", "Pd", "Pd", "Pd", "Pd", "Pd", "Pd", "Pd", "Pd", "Pd", "Pd", "Pd", "Pd", "Pd", "Pd", "Pd", "Pd", "Pd", "Pd", "Pd", "Pd", "Pd", "Pd", "Pd", "Pd"], "cartesian_positions_angstrom": [[-1.775, 3.771, -15.355], [-1.777, 0.851, -15.358], [-6.33, 2.385, -15.325], [-6.335, 5.299, -15.313], [-8.894, 5.26, -14.191], [-8.885, 2.358, -14.181], [-4.32, 0.87, -14.14], [-4.321, 3.78, -14.14], [-2.242, 2.323, -13.145], [-6.842, 3.827, -13.116], [-6.858, 0.921, -13.094], [-2.244, 5.229, -13.094], [-7.607, 1.614, -11.008], [-4.553, 1.652, -10.995], [-1.485, 1.674, -10.988], [-1.505, 4.253, -10.985], [-7.634, 4.19, -10.968], [-4.56, 4.225, -10.953], [-6.035, 2.901, -10.788], [-3.076, 2.975, -10.781], [-0.007, 2.931, -10.757], [-4.555, 0.045, -10.065], [-7.599, 0.011, -10.033], [-1.514, 0.058, -10.033], [-6.076, 0.047, -9.023], [-3.037, 0.068, -9.02], [-9.112, 0.059, -9.005], [-6.084, 2.899, -8.884], [-3.031, 2.915, -8.882], [-9.113, 2.908, -8.867], [-4.558, 2.937, -7.842], [-1.522, 2.939, -7.82], [-7.591, 2.934, -7.82], [-3.041, 5.758, -7.049], [-6.074, 5.756, -7.048], [0.0, 5.754, -7.036], [-4.557, 4.551, -6.994], [-7.593, 4.552, -6.984], [-1.52, 4.554, -6.981], [-4.558, 1.346, -6.892], [-1.518, 1.344, -6.885], [-7.595, 1.34, -6.884], [-3.04, 0.155, -5.061], [0.001, 0.155, -5.057], [-6.074, 0.155, -5.06], [-3.038, 2.77, -4.931], [0.0, 2.77, -4.931], [-6.076, 2.77, -4.931], [-1.519, 1.561, -4.864], [-7.596, 1.561, -4.864], [-4.557, 1.561, -4.864], [-3.038, 4.38, -4.054], [0.0, 4.38, -4.054], [-6.076, 4.38, -4.054], [-1.519, 4.423, -3.02], [-7.596, 4.423, -3.02], [-4.557, 4.423, -3.02], [-1.519, 1.426, -2.931], [-7.596, 1.426, -2.931], [-4.557, 1.426, -2.931], [0.0, 1.469, -1.897], [-6.076, 1.469, -1.897], [-3.038, 1.469, -1.897], [-1.519, 4.288, -1.087], [-7.596, 4.288, -1.087], [-4.557, 4.288, -1.087], [0.0, 3.079, -1.02], [-6.076, 3.079, -1.02], [-3.038, 3.079, -1.02], [0.0, 5.69, -0.913], [-6.076, 5.69, -0.913], [-3.038, 5.69, -0.913], [-1.519, 4.504, 0.913], [-7.596, 4.504, 0.913], [-4.557, 4.504, 0.913], [-1.519, 1.308, 1.02], [-7.596, 1.308, 1.02], [-4.557, 1.308, 1.02], [0.0, 0.099, 1.087], [-6.076, 0.099, 1.087], [-3.038, 0.099, 1.087], [-1.519, 2.918, 1.897], [-7.596, 2.918, 1.897], [-4.557, 2.918, 1.897], [0.0, 2.961, 2.931], [-6.076, 2.961, 2.931], [-3.038, 2.961, 2.931], [0.0, 5.772, 3.02], [-6.076, 5.772, 3.02], [-3.038, 5.772, 3.02], [-7.596, 0.006, 4.054], [-4.557, 0.006, 4.054], [-1.519, 0.006, 4.054], [0.0, 2.826, 4.864], [-6.076, 2.826, 4.864], [-3.038, 2.826, 4.864], [-7.596, 1.616, 4.931], [-4.557, 1.616, 4.931], [-1.519, 1.616, 4.931], [-7.596, 4.231, 5.057], [-4.556, 4.231, 5.061], [-1.52, 4.232, 5.06], [-0.0, 3.047, 6.884], [-6.076, 3.043, 6.885], [-3.037, 3.041, 6.892], [-6.076, 5.64, 6.983], [-0.002, 5.643, 6.986], [-3.039, 5.644, 6.995], [-7.597, 4.442, 7.036], [-4.556, 4.438, 7.049], [-1.523, 4.44, 7.048], [-6.072, 1.449, 7.821], [-0.003, 1.454, 7.821], [-3.036, 1.451, 7.841], [-7.596, 1.479, 8.868], [-4.563, 1.472, 8.88], [-1.51, 1.486, 8.883], [-7.597, 4.325, 9.006], [-4.558, 4.315, 9.02], [-1.518, 4.336, 9.024], [-6.08, 4.328, 10.036], [-9.11, 4.374, 10.035], [-3.039, 4.341, 10.066], [-7.589, 1.456, 10.758], [-4.519, 1.411, 10.78], [-1.562, 1.484, 10.787], [-3.033, 0.16, 10.954], [-9.076, 0.195, 10.969], [-6.088, 0.134, 10.987], [-6.111, 2.71, 10.988], [-3.042, 2.733, 10.996], [-9.105, 2.769, 11.007], [-5.34, 4.974, 13.091], [-0.723, 3.474, 13.095], [-0.742, 0.564, 13.115], [-5.342, 2.072, 13.143], [-3.266, 0.616, 14.139], [-3.268, 3.526, 14.14], [-7.816, 2.034, 14.183], [-7.805, 4.942, 14.194], [-1.252, 4.903, 15.311], [-1.256, 2.009, 15.322], [-5.809, 3.541, 15.357], [-5.811, 0.621, 15.354], [-3.777, 4.96, 16.457], [-3.784, 2.055, 16.455], [-8.349, 0.58, 16.477], [-8.346, 3.485, 16.478], [-1.756, 0.581, 17.585], [-1.756, 3.486, 17.589], [-6.312, 2.053, 17.606], [-6.313, 4.96, 17.613], [-8.839, 2.042, 18.733], [-8.84, 4.948, 18.739], [-4.282, 3.495, 18.736], [-4.282, 0.591, 18.736], [-6.808, 3.505, 19.881], [-6.808, 0.603, 19.885], [-2.252, 4.937, 19.864], [-2.251, 2.03, 19.858], [-4.779, 4.935, 21.017], [-4.786, 2.03, 21.016], [-0.216, 0.602, 20.996], [-0.218, 3.504, 20.994]]}, "structure_relaxed_in_r2scan": {"lattice_angstrom": [[0.0, 5.808, 0.0], [-9.115, 0.0, 0.0], [-0.98, 2.578, 37.366]], "species": ["Pd", "Pd", "Pd", "Pd", "Pd", "Pd", "Pd", "Pd", "Pd", "Pd", "Pd", "Pd", "O", "O", "O", "O", "O", "O", "Ga", "Ga", "Ga", "Ga", "Ga", "Ga", "O", "O", "O", "O", "O", "O", "Ga", "Ga", "Ga", "Ga", "Ga", "Ga", "O", "O", "O", "O", "O", "O", "O", "O", "O", "O", "O", "O", "Ga", "Ga", "Ga", "Ga", "Ga", "Ga", "O", "O", "O", "O", "O", "O", "Ga", "Ga", "Ga", "Ga", "Ga", "Ga", "O", "O", "O", "O", "O", "O", "O", "O", "O", "O", "O", "O", "Ga", "Ga", "Ga", "Ga", "Ga", "Ga", "O", "O", "O", "O", "O", "O", "Ga", "Ga", "Ga", "Ga", "Ga", "Ga", "O", "O", "O", "O", "O", "O", "O", "O", "O", "O", "O", "O", "Ga", "Ga", "Ga", "Ga", "Ga", "Ga", "O", "O", "O", "O", "O", "O", "Ga", "Ga", "Ga", "Ga", "Ga", "Ga", "O", "O", "O", "O", "O", "O", "Pd", "Pd", "Pd", "Pd", "Pd", "Pd", "Pd", "Pd", "Pd", "Pd", "Pd", "Pd", "Pd", "Pd", "Pd", "Pd", "Pd", "Pd", "Pd", "Pd", "Pd", "Pd", "Pd", "Pd", "Pd", "Pd", "Pd", "Pd", "Pd", "Pd", "Pd", "Pd"], "cartesian_positions_angstrom": [[-1.777, 3.798, -15.333], [-1.782, 0.867, -15.33], [-6.315, 2.399, -15.283], [-6.323, 5.319, -15.277], [-8.884, 5.261, -14.158], [-8.903, 2.366, -14.134], [-4.317, 0.91, -14.089], [-4.314, 3.838, -14.095], [-2.272, 2.368, -13.118], [-6.834, 3.801, -13.082], [-6.877, 0.915, -13.07], [-2.217, 5.267, -13.076], [-7.612, 1.615, -10.975], [-4.554, 1.646, -10.94], [-1.478, 1.667, -10.952], [-1.501, 4.245, -10.956], [-7.643, 4.194, -10.938], [-4.557, 4.217, -10.908], [-6.034, 2.9, -10.81], [-3.075, 2.962, -10.794], [-0.005, 2.926, -10.762], [-4.556, 0.035, -10.041], [-7.602, 0.012, -10.02], [-1.513, 0.05, -10.021], [-6.082, 0.04, -8.993], [-3.032, 0.059, -8.99], [-9.113, 0.05, -8.975], [-6.087, 2.9, -8.878], [-3.027, 2.914, -8.87], [-9.112, 2.909, -8.853], [-4.559, 2.934, -7.854], [-1.521, 2.937, -7.823], [-7.589, 2.934, -7.826], [-3.04, 5.75, -7.046], [-6.073, 5.75, -7.045], [0.002, 5.748, -7.032], [-4.557, 4.542, -6.972], [-7.592, 4.544, -6.955], [-1.519, 4.546, -6.952], [-4.557, 1.343, -6.878], [-1.517, 1.341, -6.867], [-7.593, 1.339, -6.867], [-3.042, 0.161, -5.041], [0.0, 0.162, -5.036], [-6.074, 0.161, -5.041], [-3.038, 2.77, -4.931], [0.0, 2.77, -4.931], [-6.076, 2.77, -4.931], [-1.519, 1.561, -4.864], [-7.596, 1.561, -4.864], [-4.557, 1.561, -4.864], [-3.038, 4.38, -4.054], [0.0, 4.38, -4.054], [-6.076, 4.38, -4.054], [-1.519, 4.423, -3.02], [-7.596, 4.423, -3.02], [-4.557, 4.423, -3.02], [-1.519, 1.426, -2.931], [-7.596, 1.426, -2.931], [-4.557, 1.426, -2.931], [0.0, 1.469, -1.897], [-6.076, 1.469, -1.897], [-3.038, 1.469, -1.897], [-1.519, 4.288, -1.087], [-7.596, 4.288, -1.087], [-4.557, 4.288, -1.087], [0.0, 3.079, -1.02], [-6.076, 3.079, -1.02], [-3.038, 3.079, -1.02], [0.0, 5.69, -0.913], [-6.076, 5.69, -0.913], [-3.038, 5.69, -0.913], [-1.519, 4.504, 0.913], [-7.596, 4.504, 0.913], [-4.557, 4.504, 0.913], [-1.519, 1.308, 1.02], [-7.596, 1.308, 1.02], [-4.557, 1.308, 1.02], [0.0, 0.099, 1.087], [-6.076, 0.099, 1.087], [-3.038, 0.099, 1.087], [-1.519, 2.918, 1.897], [-7.596, 2.918, 1.897], [-4.557, 2.918, 1.897], [0.0, 2.961, 2.931], [-6.076, 2.961, 2.931], [-3.038, 2.961, 2.931], [0.0, 5.772, 3.02], [-6.076, 5.772, 3.02], [-3.038, 5.772, 3.02], [-7.596, 0.006, 4.054], [-4.557, 0.006, 4.054], [-1.519, 0.006, 4.054], [0.0, 2.826, 4.864], [-6.076, 2.826, 4.864], [-3.038, 2.826, 4.864], [-7.596, 1.616, 4.931], [-4.557, 1.616, 4.931], [-1.519, 1.616, 4.931], [-7.596, 4.224, 5.036], [-4.554, 4.226, 5.042], [-1.521, 4.226, 5.041], [-0.001, 3.047, 6.868], [-6.077, 3.045, 6.868], [-3.037, 3.043, 6.879], [-6.076, 5.647, 6.954], [-0.002, 5.65, 6.956], [-3.037, 5.651, 6.974], [-7.596, 4.446, 7.033], [-4.555, 4.443, 7.047], [-1.521, 4.444, 7.047], [-6.073, 1.448, 7.824], [-0.006, 1.452, 7.827], [-3.036, 1.451, 7.856], [-7.597, 1.478, 8.854], [-4.568, 1.471, 8.872], [-1.507, 1.486, 8.88], [-7.596, 4.334, 8.978], [-4.562, 4.325, 8.992], [-1.512, 4.344, 8.995], [-6.082, 4.335, 10.024], [-9.107, 4.373, 10.023], [-3.038, 4.349, 10.043], [-7.589, 1.459, 10.763], [-4.52, 1.423, 10.797], [-1.56, 1.484, 10.813], [-3.037, 0.168, 10.91], [-9.066, 0.191, 10.94], [-6.093, 0.14, 10.959], [-6.117, 2.719, 10.956], [-3.039, 2.738, 10.942], [-9.098, 2.77, 10.979], [-5.37, 4.935, 13.085], [-0.709, 3.478, 13.078], [-0.754, 0.592, 13.089], [-5.314, 2.025, 13.124], [-3.273, 0.557, 14.106], [-3.269, 3.484, 14.1], [-7.798, 2.029, 14.144], [-7.818, 4.941, 14.168], [-1.262, 4.883, 15.286], [-1.27, 1.996, 15.293], [-5.803, 3.527, 15.34], [-5.809, 0.597, 15.342], [-3.776, 4.934, 16.416], [-3.781, 2.032, 16.407], [-8.344, 0.582, 16.433], [-8.337, 3.482, 16.43], [-1.755, 0.555, 17.534], [-1.756, 3.461, 17.542], [-6.314, 2.052, 17.573], [-6.321, 4.961, 17.586], [-8.837, 2.036, 18.684], [-8.842, 4.938, 18.692], [-4.282, 3.486, 18.689], [-4.282, 0.582, 18.689], [-6.809, 3.512, 19.834], [-6.809, 0.61, 19.843], [-2.25, 4.92, 19.803], [-2.244, 2.011, 19.79], [-4.784, 4.941, 20.97], [-4.789, 2.039, 20.961], [-0.221, 0.582, 20.944], [-0.228, 3.491, 20.946]]}}], "notes_on_the_results": {"notes": ["the valence edge is the highest level on the k-mesh, without spin–orbit coupling, so the gap and the hole barrier may be a little over this method's converged values"]}, "run_times": ["structure search with the learned potential PET-MAD, 5 runs (115 to 223 atoms): 490 to 991 s each on 16 vCPUs (AMD EPYC).", "r²SCAN relaxation, 4 runs (164 to 223 atoms): 269 to 977 s each on 16 vCPUs (AMD EPYC, Intel Xeon).", "r²SCAN single point (168 atoms): 1,071 s on 16 vCPUs (AMD EPYC).", "r²SCAN single point (223 atoms): 376 s on 60 vCPUs (AMD EPYC).", "r²SCAN single point, 2 runs (164 to 165 atoms): 366 to 476 s each on 16 vCPUs (AMD EPYC)."]}